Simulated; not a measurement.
{"formula": "MnSnGeCl6", "space_group": "P-31c", "property": "relaxed structure and formation energy", "method": {"name": "r²SCAN+U+rVV10 (U = 1.7 eV on Mn)", "program": "dft", "known_error": "On oxides and halides with a U in our tests, it missed measured formation enthalpies by 0.03 eV per atom and volumes by 2% on average. Its competing phases and elements may have used any of our builds. Put on one zero, their energies agreed within 0.13 meV per atom in nine of ten, but about one magnetic run in fifty ended in another state."}, "notes": ["A learned potential took the relaxation's first steps, and DFT finished it. No distortion of lower symmetry was looked for, except any that an order of spins or orbitals brings, so the crystal may be unstable against one.", "The values with spin–orbit coupling rest on a further run, with no atom moved and the spins started along c. All the others leave it out.", "The hull is built from a list of measured and predicted phases of these elements, in the same method. Most of those were relaxed by a learned potential and then loosely by DFT, which in a few left the potential's cell as it was.", "The energies of the metals with a U, and of O₂, F₂ and Cl₂, each have a shift that is fitted to measured formation enthalpies.", "Our list of phases has no other structure of this formula, so none was compared.", "In our tests on five chlorides and bromides, the gap in r²SCAN with a U was up to 1.5 eV too narrow.", "With spin–orbit coupling a gap in r²SCAN+U+rVV10 is usually too narrow, so it needn't be nearer the real one than the gap without.", "r²SCAN+U+rVV10 can choose the wrong magnetic order, or give one to a crystal that really has none."], "values": {"formation_energy_eV_per_atom": -1.17, "energy_above_hull_meV_per_atom": 52, "band_gap_eV": 2.76, "gap_is_direct": true, "least_direct_gap_eV": 2.76, "density_g_per_cm3": 3.28, "volume_Å3_per_atom": 25.83, "magnetic_order": "antiferromagnetic", "kind_of_order_is_decided_in_this_method": true, "net_moment_μB_per_formula_unit": 0.0, "formation_energy_with_spin_orbit_eV_per_atom": -1.166, "band_gap_with_spin_orbit_eV": 2.58, "dimensions_of_bonding": 3, "is_polar": false, "nearest_neighbours_Å": {"Mn–Cl": 2.54, "Ge–Cl": 2.65, "Sn–Cl": 2.84}, "neighbours": {"Mn": "6 Cl at 2.54 Å [MnCl₆ octahedron]", "Sn": "6 Cl at 2.84 Å [SnCl₆ octahedron]", "Ge": "6 Cl at 2.65 Å [GeCl₆ octahedron, angles 83 to 93°]", "Cl": "1 Mn at 2.54 Å, 1 Ge at 2.65 Å and 1 Sn at 2.84 Å"}, "shortest_distances_of_other_pairs_Å": {"Mn–Ge": 3.83}, "lowest_mixture_of_other_formulas": [{"formula": "MnCl2", "space_group": "R-3m", "share_of_atoms": 0.333, "formation_energy_eV_per_atom": -1.635, "structure_is_from": "the Materials Project"}, {"formula": "SnCl2", "space_group": "Pnma", "share_of_atoms": 0.333, "formation_energy_eV_per_atom": -1.144, "structure_is_from": "the Materials Project"}, {"formula": "GeCl4", "space_group": "P2_1/c", "share_of_atoms": 0.278, "formation_energy_eV_per_atom": -1.065, "structure_is_from": "the Materials Project"}, {"formula": "Ge", "share_of_atoms": 0.056}], "energy_above_that_mixture_meV_per_atom": 52}, "structure": {"cell": {"a": 6.631, "c": 12.212}, "sites": [["Mn", "2c", "1/3", "2/3", 0.25], ["Sn", "2b", 0, 0, 0], ["Ge", "2d", "2/3", "1/3", 0.25], ["Cl", "12i", 0.0133, 0.3613, 0.1302]], "relaxed_in": "r²SCAN+U+rVV10 (U = 1.7 eV on Mn)", "before_relaxation": {"source": "a calculated one from the Alexandria database", "space_group": "P-31c", "cell": {"a": 6.7, "c": 12.427}, "sites": [["Mn", "2c", "1/3", "2/3", 0.25], ["Sn", "2b", 0, 0, 0], ["Ge", "2d", "2/3", "1/3", 0.25], ["Cl", "12i", 0.0163, 0.3616, 0.1329]]}}, "notes_on_the_results": {"notes": ["Through its 6 Cl, Mn shares edges with 3 Ge, and corners with 6 Sn. Through its 6 Cl, Sn shares corners with 6 Mn and 6 Ge. Through its 6 Cl, Ge shares edges with 3 Mn, and corners with 6 Sn.", "The formation energy is relative to Mn's fitted energy, grey Sn, diamond Ge and Cl₂'s fitted energy.", "Occupations of the d shells' natural orbitals, out of 1 for each spin, with U = 1.7 eV on Mn: Mn, majority 1.00 × 3, 0.99 × 2 and minority 0.09 × 2, 0.03 × 3.", "The band gap is direct, at Γ. The conduction bands are as low at a point near k = (0.32, 0.32, 0.13), to within 0.01 eV. Here k is in the reciprocal axes of the conventional cell."]}, "run_times": {"relaxation_and_ground_state": ["The learned potential PET-OMat, first guess at the structure, which DFT may not use (18 atoms): 8 s on 4 vCPUs (Intel Xeon).", "r²SCAN+U+rVV10 single point, 3 runs (18 atoms, 32 k-points, spin-polarised): from 33 s to 37 s (light settings) on 4 vCPUs (Intel Xeon), summing to 1.8 min.", "r²SCAN+U+rVV10 single point, 6 runs (spin-polarised): from 16 s (36 atoms, 16 k-points, light settings) to 24 s (18 atoms, 108 k-points) on 16 vCPUs (Intel Xeon), summing to 2.0 min.", "r²SCAN+U+rVV10 relaxation (18 atoms, 32 k-points, spin-polarised, 6 steps): 26 s on 16 vCPUs (Intel Xeon).", "r²SCAN+U+rVV10 single point with band energies, 5 runs (18 atoms, spin-polarised): from 12 s (18 k-points, bands at 11 k-points) to 62 s (108 k-points, bands at 45 k-points) on 16 vCPUs (Intel Xeon), summing to 3.3 min.", "r²SCAN+U+rVV10+SOC single point with band energies, 2 runs (18 atoms, 18 k-points): 30 s (bands at 11 k-points) and 49 s (with a search for the band edges over many further k-points) on 16 vCPUs (Intel Xeon).", "Together these used 2.0 vCPU-hours."]}}